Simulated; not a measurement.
{"material": "amorphous Ti₀.₇Ta₀.₃O₁.₅₆N₀.₃₉ on GaSb", "family": "amorphous insulators on silicon, germanium and other cubic channels", "design": {"channel": "GaSb", "host": "Ti", "guest": "Ta", "share": 0.3, "nitrogen": 0.2}, "what": "one periodic stack of amorphous Ti₀.₇Ta₀.₃O₁.₅₆N₀.₃₉ and GaSb(001), with two interfaces", "formula": "Ga48Ta16Ti37N22O93Sb40", "method": "A stack is periodic, with two abrupt interfaces on GaSb(001), and has no native oxide, interlayer, hydrogen or fixed charge. Both of the channel's faces end in Ga. The insulator has just enough extra anions to take the electrons of the faces' cut bonds. The insulator was melted and quenched between the faces by the learned potential PET-MAD, with every mass set to 25 u, under restraints that keep the channel whole, its back bonds free of anions, the anions apart and the film unpolarised. Then r²SCAN relaxed it for up to about eight steps at one k-point, with the channel's inner planes held, and lined up the two sides by the potentials at their atoms. The insulator's edges are medians over 6 cells of the glass alone, which PET-MAD quenched and r²SCAN relaxed. They are from PBE0 with 1/ε∞ of exact exchange, in one snapshot of PET-MAD's zero-point and 300 K vibrations. The channel's edges are HSE06's at r²SCAN's lattice, with the valence edge raised as spin–orbit coupling raises r²SCAN's. The code is our DFT code, but for the channel's lattice and spin–orbit shift and the glass's ε∞, which are VASP's.", "check_against_measurements": {"summary": "This method failed its check, against internal photoemission from one group on 12 channels and photoemission from seven groups on silicon. Between channels, a change in the insulator's conduction edge over the channel's valence edge was 0.68 eV off (root mean square), where 0.5 was allowed and predicting no change gives 0.70. A change of insulator was 0.69 eV off for electrons, against 0.64, and 0.87 for holes, against 0.92. Without silica, both were about twice as far off as predicting no change. Against internal photoemission, the conduction edges of insulators other than silica lay 0.5 eV too low on silicon, on average, and 0.5 eV too high on germanium. Barriers for holes were 0.7 eV too high on average, and Al₂O₃'s and HfO₂'s on silicon 0.9 to 2.3 eV too high. Nine of the alloy channels weren't compared, SiGe among them. The channel's gap, which the barrier for electrons subtracts, is unchecked, as are the density, the permittivity and the bonds.", "properties": {}}, "caveats": ["The potential feels no long-range field, and it sets where the ions near the interface end up, and so the interface's dipole. Melting eight pairs again in r²SCAN moved their mean barriers by up to 0.7 eV, and the standard errors leave that out.", "A stack has a gap if r²SCAN gives it over 0.3 eV at its one k-point. The others are averaged in, and the mean is unsound if they are the majority.", "By our own rule, a cell is partly crystallised if its cations' strongest Bragg peak is over half a perfect crystal's. Glassy ones have 0.15 to 0.4 of it, and some lie between.", "The hybrid's gaps of these glasses can miss those of real films by about 2 eV either way. Silica's is 9.9 eV against a measured 8.9 (Afanas'ev and Stesmans, 2000)."], "this_stack": {"electron_barrier_ev": 0.694, "hole_barrier_ev": 2.546, "r2scan_gap_at_one_k_point_ev": 0.853}, "mean_of_all_stacks": {"electron_barrier_ev": 0.608, "hole_barrier_ev": 2.64, "percent_with_a_gap": 100.0}, "partly_crystallised": false, "strongest_bragg_peak_of_the_cations": 0.233, "mean_atom_of_the_channel_faces": {"bonds_to_insulator_anions": 1.875, "bonds_to_insulator_cations": 0.188, "bonds_along_the_face": 0.0, "share_with_under_four_bonds": 0.125}, "largest_force_left_ev_angstrom": 0.082, "quench_ps": 14.1, "structure_from_learned_potential": {"lattice_angstrom": [[12.272, 0.0, 0.0], [0.0, 12.272, 0.0], [0.0, 0.0, 32.141]], "sites_fractional": [["Ga", 0.0403, 0.0221, 0.4784], ["Ga", 0.2478, 0.2213, 0.4781], ["Ga", 0.9944, 0.4846, 0.4804], ["Ga", 0.2646, 0.7839, 0.4776], ["Ga", 0.4638, 0.956, 0.4802], ["Ga", 0.7358, 0.2083, 0.4765], ["Ga", 0.4933, 0.4953, 0.4638], ["Ga", 0.7709, 0.7587, 0.4928], ["Sb", 0.1282, 0.3658, 0.433], ["Sb", 0.386, 0.1176, 0.4299], ["Sb", 0.1218, 0.8723, 0.4266], ["Sb", 0.3708, 0.6383, 0.4271], ["Sb", 0.6284, 0.3605, 0.4274], ["Sb", 0.8862, 0.1181, 0.4307], ["Sb", 0.6259, 0.8607, 0.4331], ["Sb", 0.8743, 0.6253, 0.4357], ["Ga", 0.0021, 0.2501, 0.3825], ["Ga", 0.2514, 0.9996, 0.3824], ["Ga", 0.9945, 0.7436, 0.3827], ["Ga", 0.2463, 0.4981, 0.3835], ["Ga", 0.4977, 0.2471, 0.3801], ["Ga", 0.747, 0.9931, 0.3847], ["Ga", 0.5045, 0.7516, 0.3803], ["Ga", 0.7509, 0.5024, 0.384], ["Sb", 0.125, 0.125, 0.3341], ["Sb", 0.375, 0.375, 0.3341], ["Sb", 0.125, 0.625, 0.3341], ["Sb", 0.375, 0.875, 0.3341], ["Sb", 0.625, 0.125, 0.3341], ["Sb", 0.875, 0.375, 0.3341], ["Sb", 0.625, 0.625, 0.3341], ["Sb", 0.875, 0.875, 0.3341], ["Ga", 0.0, 0.0, 0.2864], ["Ga", 0.25, 0.25, 0.2864], ["Ga", 0.0, 0.5, 0.2864], ["Ga", 0.25, 0.75, 0.2864], ["Ga", 0.5, 0.0, 0.2864], ["Ga", 0.75, 0.25, 0.2864], ["Ga", 0.5, 0.5, 0.2864], ["Ga", 0.75, 0.75, 0.2864], ["Sb", 0.125, 0.375, 0.2386], ["Sb", 0.375, 0.125, 0.2386], ["Sb", 0.125, 0.875, 0.2386], ["Sb", 0.375, 0.625, 0.2386], ["Sb", 0.625, 0.375, 0.2386], ["Sb", 0.875, 0.125, 0.2386], ["Sb", 0.625, 0.875, 0.2386], ["Sb", 0.875, 0.625, 0.2386], ["Ga", 0.0, 0.25, 0.1909], ["Ga", 0.25, 0.0, 0.1909], ["Ga", 0.0, 0.75, 0.1909], ["Ga", 0.25, 0.5, 0.1909], ["Ga", 0.5, 0.25, 0.1909], ["Ga", 0.75, 0.0, 0.1909], ["Ga", 0.5, 0.75, 0.1909], ["Ga", 0.75, 0.5, 0.1909], ["Sb", 0.125, 0.125, 0.1432], ["Sb", 0.375, 0.375, 0.1432], ["Sb", 0.125, 0.625, 0.1432], ["Sb", 0.375, 0.875, 0.1432], ["Sb", 0.625, 0.125, 0.1432], ["Sb", 0.875, 0.375, 0.1432], ["Sb", 0.625, 0.625, 0.1432], ["Sb", 0.875, 0.875, 0.1432], ["Ga", 0.0012, 0.9995, 0.0981], ["Ga", 0.2511, 0.2558, 0.0934], ["Ga", 0.9923, 0.5073, 0.0965], ["Ga", 0.2545, 0.7513, 0.0924], ["Ga", 0.5034, 0.9969, 0.0932], ["Ga", 0.7438, 0.2562, 0.0929], ["Ga", 0.4897, 0.5066, 0.0925], ["Ga", 0.743, 0.7564, 0.0953], ["Sb", 0.1233, 0.3961, 0.0486], ["Sb", 0.3731, 0.1188, 0.0466], ["Sb", 0.1222, 0.8805, 0.0489], ["Sb", 0.3746, 0.6355, 0.0371], ["Sb", 0.6127, 0.385, 0.043], ["Sb", 0.8812, 0.124, 0.0516], ["Sb", 0.6277, 0.8729, 0.04], ["Sb", 0.8738, 0.6399, 0.0499], ["Ga", 0.0248, 0.236, 0.0085], ["Ga", 0.2076, 0.0333, 0.0012], ["Ga", 0.9999, 0.7611, 0.9978], ["Ga", 0.1833, 0.5686, 0.9982], ["Ga", 0.4743, 0.256, 0.9969], ["Ga", 0.8022, 0.9658, 0.0039], ["Ga", 0.5286, 0.7378, 0.9815], ["Ga", 0.7247, 0.543, 0.0025], ["Ta", 0.3321, 0.229, 0.5815], ["Ta", 0.6828, 0.6229, 0.8094], ["Ti", 0.9274, 0.4822, 0.6389], ["N", 0.7434, 0.7683, 0.8125], ["N", 0.1368, 0.0064, 0.8565], ["O", 0.739, 0.9037, 0.9041], ["Ta", 0.2984, 0.1603, 0.7392], ["O", 0.7663, 0.953, 0.769], ["O", 0.6858, 0.0833, 0.5009], ["O", 0.2488, 0.7758, 0.9002], ["O", 0.1646, 0.3813, 0.9315], ["N", 0.5697, 0.4053, 0.7474], ["O", 0.0964, 0.5671, 0.507], ["Ti", 0.7101, 0.102, 0.7769], ["Ti", 0.5345, 0.263, 0.7344], ["O", 0.0009, 0.9912, 0.7842], ["Ta", 0.4482, 0.9416, 0.693], ["Ti", 0.5349, 0.3926, 0.8067], ["O", 0.5837, 0.5999, 0.6899], ["Ti", 0.5927, 0.3942, 0.6085], ["Ti", 0.9483, 0.8851, 0.5636], ["N", 0.2617, 0.5275, 0.5785], ["O", 0.0511, 0.8292, 0.9102], ["Ti", 0.3997, 0.6365, 0.7947], ["O", 0.8899, 0.3604, 0.6147], ["O", 0.7209, 0.4489, 0.579], ["Ta", 0.892, 0.1577, 0.6195], ["O", 0.4401, 0.3719, 0.5904], ["O", 0.8758, 0.3811, 0.8242], ["N", 0.6492, 0.6287, 0.9583], ["Ti", 0.2183, 0.2495, 0.945], ["O", 0.3224, 0.2696, 0.5257], ["O", 0.6697, 0.4573, 0.8172], ["Ti", 0.9952, 0.0279, 0.8465], ["Ta", 0.2916, 0.6735, 0.6896], ["O", 0.9196, 0.885, 0.8478], ["O", 0.9398, 0.0277, 0.9021], ["O", 0.55, 0.0484, 0.6709], ["O", 0.9435, 0.7653, 0.7763], ["Ti", 0.8104, 0.2073, 0.7023], ["O", 0.8533, 0.1467, 0.7549], ["O", 0.96, 0.4625, 0.8971], ["O", 0.6379, 0.6279, 0.8705], ["O", 0.7487, 0.7602, 0.7023], ["Ti", 0.977, 0.9333, 0.6589], ["O", 0.989, 0.308, 0.7522], ["Ta", 0.1871, 0.4603, 0.6254], ["N", 0.5758, 0.314, 0.8632], ["N", 0.5029, 0.2356, 0.789], ["Ta", 0.8929, 0.7371, 0.8335], ["O", 0.8515, 0.7216, 0.8978], ["O", 0.367, 0.9684, 0.6423], ["O", 0.8394, 0.5258, 0.9612], ["O", 0.3631, 0.2864, 0.9562], ["O", 0.2494, 0.1039, 0.5722], ["Ti", 0.415, 0.5105, 0.5694], ["O", 0.1835, 0.3811, 0.7378], ["Ta", 0.7048, 0.1915, 0.9383], ["Ti", 0.542, 0.6029, 0.9141], ["Ti", 0.7708, 0.6026, 0.9185], ["N", 0.9341, 0.0089, 0.6086], ["Ti", 0.9727, 0.4998, 0.8461], ["N", 0.1102, 0.4265, 0.8307], ["N", 0.0534, 0.9504, 0.5307], ["O", 0.66, 0.1664, 0.7283], ["Ti", 0.6847, 0.9691, 0.5343], ["O", 0.0269, 0.6528, 0.8555], ["O", 0.488, 0.4652, 0.9248], ["O", 0.1672, 0.7386, 0.6438], ["O", 0.9277, 0.4171, 0.524], ["Ti", 0.1272, 0.6846, 0.9072], ["O", 0.4554, 0.1546, 0.6031], ["Ta", 0.9126, 0.917, 0.7504], ["O", 0.5552, 0.2395, 0.9476], ["Ta", 0.6809, 0.4722, 0.7107], ["O", 0.1587, 0.6632, 0.7242], ["Ti", 0.5349, 0.661, 0.6416], ["Ti", 0.8277, 0.3491, 0.5536], ["O", 0.9725, 0.3119, 0.9636], ["O", 0.4538, 0.5119, 0.8172], ["O", 0.1674, 0.1774, 0.7089], ["O", 0.6024, 0.3891, 0.6635], ["O", 0.2566, 0.5221, 0.6703], ["O", 0.8596, 0.6075, 0.6042], ["Ta", 0.2728, 0.0948, 0.8525], ["N", 0.4592, 0.7214, 0.9273], ["O", 0.6335, 0.2574, 0.5948], ["O", 0.5512, 0.917, 0.5244], ["O", 0.2164, 0.1887, 0.8923], ["O", 0.9533, 0.2101, 0.6733], ["Ti", 0.6259, 0.8825, 0.7965], ["O", 0.1648, 0.1027, 0.4938], ["N", 0.6166, 0.0321, 0.8164], ["O", 0.45, 0.499, 0.5164], ["Ta", 0.8909, 0.8863, 0.9154], ["O", 0.7453, 0.4635, 0.8965], ["O", 0.3866, 0.7306, 0.8358], ["O", 0.5331, 0.8007, 0.6724], ["N", 0.1492, 0.1692, 0.9857], ["O", 0.5026, 0.9288, 0.9165], ["O", 0.2583, 0.5763, 0.7923], ["Ti", 0.2397, 0.8911, 0.6398], ["Ti", 0.1836, 0.9116, 0.9029], ["O", 0.3265, 0.9513, 0.8703], ["O", 0.8397, 0.5859, 0.8297], ["N", 0.3607, 0.0276, 0.7296], ["O", 0.3848, 0.6545, 0.7338], ["O", 0.6367, 0.1109, 0.8902], ["N", 0.5511, 0.5608, 0.5954], ["N", 0.897, 0.8672, 0.9749], ["Ti", 0.8651, 0.3741, 0.9385], ["O", 0.0014, 0.8305, 0.7099], ["Ti", 0.209, 0.9832, 0.5403], ["N", 0.8169, 0.872, 0.5307], ["Ti", 0.0339, 0.6927, 0.6237], ["Ta", 0.7391, 0.3462, 0.857], ["O", 0.226, 0.8914, 0.5831], ["N", 0.0967, 0.6621, 0.9656], ["O", 0.5473, 0.8526, 0.8471], ["O", 0.9799, 0.1724, 0.8302], ["Ti", 0.1524, 0.627, 0.5507], ["O", 0.2298, 0.3097, 0.6148], ["Ta", 0.1452, 0.4867, 0.7774], ["O", 0.6852, 0.7107, 0.6217], ["O", 0.7916, 0.5355, 0.6697], ["O", 0.1218, 0.9651, 0.6575], ["Ti", 0.0168, 0.6822, 0.7292], ["Ti", 0.0747, 0.2974, 0.7075], ["O", 0.2478, 0.7159, 0.5268], ["N", 0.5559, 0.8816, 0.7444], ["O", 0.5598, 0.6826, 0.7791], ["O", 0.7273, 0.5702, 0.753], ["N", 0.0598, 0.5467, 0.6071], ["O", 0.7439, 0.2219, 0.8134], ["O", 0.3136, 0.8286, 0.6911], ["O", 0.6597, 0.014, 0.5889], ["Ti", 0.8072, 0.6917, 0.6564], ["O", 0.3196, 0.9194, 0.4997], ["O", 0.9156, 0.8033, 0.6329], ["Ti", 0.4174, 0.8231, 0.8828], ["O", 0.7831, 0.3488, 0.7116], ["O", 0.3424, 0.3689, 0.8734], ["O", 0.2251, 0.9726, 0.9493], ["O", 0.8958, 0.9994, 0.6994], ["O", 0.3973, 0.2516, 0.7108], ["O", 0.755, 0.3103, 0.9728], ["O", 0.4212, 0.1454, 0.8664], ["O", 0.873, 0.203, 0.5644], ["O", 0.2637, 0.1553, 0.7985], ["O", 0.2141, 0.5676, 0.8926], ["O", 0.7457, 0.0685, 0.9664], ["Ti", 0.458, 0.3331, 0.907], ["Ta", 0.6049, 0.1202, 0.6222], ["Ti", 0.6029, 0.75, 0.721], ["O", 0.0392, 0.7457, 0.5695], ["Ti", 0.9058, 0.2513, 0.795], ["Ti", 0.7121, 0.6011, 0.5786], ["O", 0.3882, 0.6656, 0.6405], ["O", 0.0117, 0.5582, 0.767], ["O", 0.0553, 0.4067, 0.6667], ["O", 0.9639, 0.6356, 0.6778], ["Ti", 0.2061, 0.4281, 0.88], ["N", 0.756, 0.1549, 0.649], ["Ti", 0.5485, 0.1674, 0.8408], ["N", 0.8084, 0.2579, 0.8991], ["O", 0.7111, 0.6522, 0.5274], ["O", 0.7312, 0.3142, 0.5147], ["Ti", 0.613, 0.9595, 0.8841]]}, "structure_after_r2scan": {"lattice_angstrom": [[12.272, 0.0, 0.0], [0.0, 12.272, 0.0], [0.0, 0.0, 32.141]], "sites_fractional": [["Ga", 0.0388, 0.0249, 0.4771], ["Ga", 0.2465, 0.222, 0.4773], ["Ga", 0.9928, 0.4834, 0.4802], ["Ga", 0.2638, 0.7842, 0.4771], ["Ga", 0.4638, 0.9538, 0.4796], ["Ga", 0.728, 0.2125, 0.4753], ["Ga", 0.4921, 0.4978, 0.4635], ["Ga", 0.7708, 0.7634, 0.4922], ["Sb", 0.1277, 0.3668, 0.4332], ["Sb", 0.3864, 0.1177, 0.4306], ["Sb", 0.1215, 0.8745, 0.4264], ["Sb", 0.3715, 0.6409, 0.4268], ["Sb", 0.6251, 0.362, 0.427], ["Sb", 0.8847, 0.1234, 0.4318], ["Sb", 0.6248, 0.8609, 0.4328], ["Sb", 0.8748, 0.6272, 0.4365], ["Ga", 0.0023, 0.2508, 0.3822], ["Ga", 0.2526, 0.0006, 0.3822], ["Ga", 0.9951, 0.7439, 0.3824], ["Ga", 0.2464, 0.4983, 0.3835], ["Ga", 0.4962, 0.2462, 0.3796], ["Ga", 0.7486, 0.9959, 0.3851], ["Ga", 0.5055, 0.7519, 0.3794], ["Ga", 0.7515, 0.5037, 0.3841], ["Sb", 0.125, 0.125, 0.3341], ["Sb", 0.375, 0.375, 0.3341], ["Sb", 0.125, 0.625, 0.3341], ["Sb", 0.375, 0.875, 0.3341], ["Sb", 0.625, 0.125, 0.3341], ["Sb", 0.875, 0.375, 0.3341], ["Sb", 0.625, 0.625, 0.3341], ["Sb", 0.875, 0.875, 0.3341], ["Ga", 0.0, 0.0, 0.2864], ["Ga", 0.25, 0.25, 0.2864], ["Ga", 0.0, 0.5, 0.2864], ["Ga", 0.25, 0.75, 0.2864], ["Ga", 0.5, 0.0, 0.2864], ["Ga", 0.75, 0.25, 0.2864], ["Ga", 0.5, 0.5, 0.2864], ["Ga", 0.75, 0.75, 0.2864], ["Sb", 0.125, 0.375, 0.2386], ["Sb", 0.375, 0.125, 0.2386], ["Sb", 0.125, 0.875, 0.2386], ["Sb", 0.375, 0.625, 0.2386], ["Sb", 0.625, 0.375, 0.2386], ["Sb", 0.875, 0.125, 0.2386], ["Sb", 0.625, 0.875, 0.2386], ["Sb", 0.875, 0.625, 0.2386], ["Ga", 0.0, 0.25, 0.1909], ["Ga", 0.25, 0.0, 0.1909], ["Ga", 0.0, 0.75, 0.1909], ["Ga", 0.25, 0.5, 0.1909], ["Ga", 0.5, 0.25, 0.1909], ["Ga", 0.75, 0.0, 0.1909], ["Ga", 0.5, 0.75, 0.1909], ["Ga", 0.75, 0.5, 0.1909], ["Sb", 0.125, 0.125, 0.1432], ["Sb", 0.375, 0.375, 0.1432], ["Sb", 0.125, 0.625, 0.1432], ["Sb", 0.375, 0.875, 0.1432], ["Sb", 0.625, 0.125, 0.1432], ["Sb", 0.875, 0.375, 0.1432], ["Sb", 0.625, 0.625, 0.1432], ["Sb", 0.875, 0.875, 0.1432], ["Ga", 0.0007, 0.9993, 0.0987], ["Ga", 0.2532, 0.2533, 0.0943], ["Ga", 0.9937, 0.5052, 0.097], ["Ga", 0.2535, 0.7521, 0.093], ["Ga", 0.5044, 0.9949, 0.0933], ["Ga", 0.7432, 0.2554, 0.0933], ["Ga", 0.4899, 0.5053, 0.0929], ["Ga", 0.7435, 0.7546, 0.0957], ["Sb", 0.1247, 0.3918, 0.0495], ["Sb", 0.3708, 0.1142, 0.0471], ["Sb", 0.1191, 0.8774, 0.0493], ["Sb", 0.3715, 0.6327, 0.0377], ["Sb", 0.6096, 0.3813, 0.0432], ["Sb", 0.8799, 0.1224, 0.0519], ["Sb", 0.6265, 0.8684, 0.04], ["Sb", 0.8723, 0.635, 0.0505], ["Ga", 0.0251, 0.2334, 0.0099], ["Ga", 0.2068, 0.0289, 0.0021], ["Ga", 0.9966, 0.7554, 0.9991], ["Ga", 0.1812, 0.5641, 0.0004], ["Ga", 0.4697, 0.2536, 0.9984], ["Ga", 0.8014, 0.9617, 0.0055], ["Ga", 0.5229, 0.7311, 0.9832], ["Ga", 0.7218, 0.5375, 0.004], ["Ta", 0.33, 0.2308, 0.5803], ["Ta", 0.6762, 0.6139, 0.8103], ["Ti", 0.9262, 0.478, 0.6394], ["N", 0.7373, 0.7599, 0.8152], ["N", 0.1304, 0.9989, 0.8588], ["O", 0.7323, 0.8969, 0.9072], ["Ta", 0.2894, 0.1549, 0.7395], ["O", 0.7613, 0.9447, 0.7711], ["O", 0.6804, 0.085, 0.4993], ["O", 0.2441, 0.7672, 0.9017], ["O", 0.1558, 0.3708, 0.9311], ["N", 0.5672, 0.3925, 0.747], ["O", 0.0897, 0.5666, 0.5095], ["Ti", 0.7057, 0.0922, 0.7786], ["Ti", 0.5286, 0.2492, 0.7359], ["O", 0.9948, 0.9836, 0.7856], ["Ta", 0.4441, 0.9393, 0.6919], ["Ti", 0.534, 0.3849, 0.8067], ["O", 0.5802, 0.5973, 0.6905], ["Ti", 0.5927, 0.3952, 0.6062], ["Ti", 0.9473, 0.8902, 0.5625], ["N", 0.2593, 0.5304, 0.5801], ["O", 0.0471, 0.8216, 0.9127], ["Ti", 0.398, 0.6317, 0.7947], ["O", 0.8886, 0.3551, 0.6149], ["O", 0.722, 0.4509, 0.579], ["Ta", 0.8875, 0.1589, 0.6192], ["O", 0.4403, 0.3752, 0.5889], ["O", 0.8714, 0.372, 0.8258], ["N", 0.6451, 0.6224, 0.9596], ["Ti", 0.2152, 0.2424, 0.9451], ["O", 0.3211, 0.2717, 0.5249], ["O", 0.6679, 0.448, 0.8178], ["Ti", 0.9894, 0.0212, 0.8479], ["Ta", 0.2892, 0.6713, 0.6901], ["O", 0.9184, 0.8746, 0.8501], ["O", 0.9308, 0.0208, 0.9027], ["O", 0.5433, 0.0497, 0.671], ["O", 0.9368, 0.7607, 0.777], ["Ti", 0.8069, 0.2001, 0.7033], ["O", 0.8479, 0.1377, 0.7564], ["O", 0.9549, 0.4545, 0.8979], ["O", 0.6301, 0.6198, 0.8712], ["O", 0.7482, 0.7576, 0.7047], ["Ti", 0.9728, 0.9314, 0.6594], ["O", 0.9799, 0.3017, 0.7518], ["Ta", 0.1848, 0.4595, 0.6255], ["N", 0.572, 0.307, 0.8643], ["N", 0.4999, 0.2264, 0.7906], ["Ta", 0.8899, 0.729, 0.8338], ["O", 0.8456, 0.7147, 0.8991], ["O", 0.365, 0.9631, 0.6412], ["O", 0.8364, 0.5214, 0.9626], ["O", 0.3584, 0.2838, 0.958], ["O", 0.2485, 0.1047, 0.5718], ["Ti", 0.4134, 0.5146, 0.5691], ["O", 0.1778, 0.3706, 0.7398], ["Ta", 0.6993, 0.1855, 0.9403], ["Ti", 0.538, 0.5982, 0.9156], ["Ti", 0.7668, 0.5949, 0.9198], ["N", 0.9307, 0.0078, 0.6092], ["Ti", 0.967, 0.4914, 0.8468], ["N", 0.106, 0.4224, 0.8312], ["N", 0.052, 0.9535, 0.5297], ["O", 0.6564, 0.1564, 0.73], ["Ti", 0.6818, 0.9723, 0.5336], ["O", 0.0206, 0.6454, 0.857], ["O", 0.484, 0.46, 0.9266], ["O", 0.1649, 0.736, 0.6429], ["O", 0.9251, 0.4102, 0.5225], ["Ti", 0.1212, 0.677, 0.9092], ["O", 0.4538, 0.1569, 0.6022], ["Ta", 0.9069, 0.9124, 0.7508], ["O", 0.5494, 0.2341, 0.9488], ["Ta", 0.6752, 0.4661, 0.7101], ["O", 0.1579, 0.6637, 0.7258], ["Ti", 0.5337, 0.6591, 0.6417], ["Ti", 0.8243, 0.3459, 0.5529], ["O", 0.9651, 0.3091, 0.9666], ["O", 0.4577, 0.5077, 0.8165], ["O", 0.1593, 0.1701, 0.7086], ["O", 0.6003, 0.3948, 0.6612], ["O", 0.2514, 0.5202, 0.6713], ["O", 0.8598, 0.6069, 0.6062], ["Ta", 0.2679, 0.0847, 0.8528], ["N", 0.4532, 0.716, 0.929], ["O", 0.6337, 0.2571, 0.5948], ["O", 0.5506, 0.9154, 0.5243], ["O", 0.2146, 0.1795, 0.8927], ["O", 0.9481, 0.206, 0.6739], ["Ti", 0.6202, 0.8717, 0.7986], ["O", 0.1634, 0.1046, 0.4941], ["N", 0.6138, 0.0221, 0.8194], ["O", 0.4443, 0.5045, 0.5159], ["Ta", 0.8843, 0.8786, 0.9165], ["O", 0.7411, 0.4566, 0.8975], ["O", 0.382, 0.7209, 0.8369], ["O", 0.5317, 0.7991, 0.6725], ["N", 0.1457, 0.1631, 0.9857], ["O", 0.495, 0.9236, 0.9173], ["O", 0.2591, 0.5658, 0.7925], ["Ti", 0.2349, 0.8877, 0.6385], ["Ti", 0.179, 0.9031, 0.9047], ["O", 0.3201, 0.9417, 0.8705], ["O", 0.8336, 0.5787, 0.8303], ["N", 0.3567, 0.0246, 0.7288], ["O", 0.3831, 0.6528, 0.7342], ["O", 0.6321, 0.1038, 0.892], ["N", 0.5514, 0.564, 0.5941], ["N", 0.894, 0.8615, 0.976], ["Ti", 0.8592, 0.3685, 0.9402], ["O", 0.9994, 0.8283, 0.7111], ["Ti", 0.2079, 0.9855, 0.5391], ["N", 0.8156, 0.8775, 0.5302], ["Ti", 0.0293, 0.6913, 0.6235], ["Ta", 0.7353, 0.3372, 0.8586], ["O", 0.2201, 0.8914, 0.5821], ["N", 0.0937, 0.6555, 0.9676], ["O", 0.5412, 0.8439, 0.8492], ["O", 0.9769, 0.166, 0.8309], ["Ti", 0.1512, 0.6295, 0.5513], ["O", 0.2278, 0.3095, 0.6141], ["Ta", 0.1423, 0.4816, 0.7776], ["O", 0.6858, 0.7079, 0.6235], ["O", 0.7922, 0.5308, 0.6718], ["O", 0.1188, 0.9614, 0.6575], ["Ti", 0.0152, 0.6807, 0.7298], ["Ti", 0.0688, 0.2915, 0.7077], ["O", 0.2467, 0.7151, 0.5263], ["N", 0.5531, 0.8787, 0.745], ["O", 0.557, 0.6841, 0.7804], ["O", 0.7183, 0.5632, 0.7538], ["N", 0.0559, 0.5439, 0.6079], ["O", 0.7402, 0.2125, 0.8152], ["O", 0.3113, 0.8256, 0.6906], ["O", 0.6566, 0.015, 0.5886], ["Ti", 0.8064, 0.6879, 0.6583], ["O", 0.3185, 0.92, 0.4999], ["O", 0.9116, 0.8004, 0.6357], ["Ti", 0.4117, 0.8152, 0.8843], ["O", 0.7756, 0.341, 0.712], ["O", 0.3378, 0.3629, 0.8747], ["O", 0.2238, 0.964, 0.9507], ["O", 0.8911, 0.9962, 0.7001], ["O", 0.3889, 0.2493, 0.7136], ["O", 0.7474, 0.3064, 0.9739], ["O", 0.4164, 0.136, 0.8671], ["O", 0.8656, 0.1987, 0.5639], ["O", 0.2581, 0.1447, 0.7988], ["O", 0.2091, 0.5602, 0.8952], ["O", 0.7409, 0.0638, 0.9685], ["Ti", 0.454, 0.3286, 0.9083], ["Ta", 0.6012, 0.1203, 0.6221], ["Ti", 0.6009, 0.7487, 0.7211], ["O", 0.0353, 0.749, 0.5705], ["Ti", 0.9013, 0.2435, 0.7957], ["Ti", 0.7124, 0.6035, 0.5788], ["O", 0.3875, 0.6599, 0.6417], ["O", 0.0104, 0.5555, 0.7676], ["O", 0.0517, 0.4023, 0.6675], ["O", 0.964, 0.6321, 0.6791], ["Ti", 0.2011, 0.4219, 0.8807], ["N", 0.7524, 0.1508, 0.6497], ["Ti", 0.5443, 0.1586, 0.8429], ["N", 0.8039, 0.2507, 0.9009], ["O", 0.7147, 0.6579, 0.5285], ["O", 0.7231, 0.3131, 0.5159], ["Ti", 0.6071, 0.9523, 0.8855]]}, "definitions": "The barrier for holes is the channel's valence edge less the insulator's, and that for electrons is the insulator's conduction edge less the channel's. By our own rule, the glass's valence edge passes over one filled level for every 20 anions, which in oxides usually puts it 0.2 to 0.7 eV under the highest, and with nitrogen can put it further. Its conduction edge passes over up to as many empty levels that are spread over fewer than ten atoms.", "run_times": ["r²SCAN and HSE06 on the channel's crystal in our DFT code (8 atoms): 64 s on 16 vCPUs (AMD EPYC).", "melt, quench and vibrations of the glass with PET-MAD, 6 runs (109 atoms): 1,966 to 2,389 s each on 4 vCPUs (AMD EPYC).", "r²SCAN relaxation of the glass in our DFT code, 6 runs (109 atoms): 270 to 823 s each on 16 vCPUs (AMD EPYC).", "levels of the glass in our DFT code, once with HSE06 and twice with dielectric-dependent PBE0, 6 runs (109 atoms): 324 to 640 s each on 16 vCPUs (AMD EPYC, Intel Xeon).", "melt and quench of the insulator on the channel with PET-MAD, 10 runs (256 atoms): 622 to 1,309 s each on 16 vCPUs (AMD EPYC, Intel Xeon).", "r²SCAN relaxation of the stack in our DFT code, 10 runs (256 atoms): 350 to 679 s each on 16 vCPUs (AMD EPYC, Intel Xeon)."]}